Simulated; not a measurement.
{"material": "amorphous Sn₅₅In₄₅ oxide", "family": "amorphous oxide semiconductors", "design": {"base": "Sn", "second": "In", "second_percent": 45, "third": null, "third_percent": 0, "fourth": null, "fourth_percent": 0}, "nominal_atomic_percent": {"In": 16.22, "O": 63.96, "Sn": 19.82}, "method": "One cell of this glass, which learned potentials quenched from the melt and DFT then relaxed. One cell's values scatter about the glass's. Springs kept the hot anions from pairing. So fast a quench leaves more disorder than a real glass has, and the composition may really crystallise or unmix. VASP then calculated the cells in r²SCAN+rVV10 at one k-point, without spin. A cell counts as relaxed if no force is over 0.15 eV/Å. A learned potential proposes how the ions follow a strain or a field, and directions in which it slides are pinned. That can leave one cell's modulus a fifth too high. The moduli are Voigt's averages, an upper bound. Neighbours are counted within 1.32 times the cation's usual distance to its three nearest anions, and their means are over the cations. The mean bond length averages each kind of bond's median. The formation energy is from the elements' crystals and molecules, whose runs had their own cutoff and k-meshes, with no correction. The electrons' responses are plain r²SCAN's. ε∞ is from our DFT code, by perturbation theory on a 3×3×3 mesh, with the cells as VASP had relaxed them. The ions' part of κ is VASP's, with Born charges from a finite field at one k-point. The spectrum is VASP's, of independent electrons on a 3×3×3 mesh, with the empty bands raised by HSE06's shift. Tauc's line is fitted where α is 30,000 to 200,000 per cm, and no gap is given where it ends well below the cells' lowest transitions. The index is at 633 nm, from our DFT code's ε∞, with that spectrum's dispersion.", "check_against_measurements": {"summary": "Against measurements on dense films and bulk glasses of oxides and oxynitrides, this method's mean error, and its root-mean-square error in a change, were: density 1% low and 5% (45 cases); Young's modulus 18% low and 21% (29 cases); index 1% high and 3% (34 cases); dielectric constant κ 3% low and 37% (76 cases); Tauc gap 13% low and 23% (31 cases, and 1 with no value). Over amorphous materials of all sorts, they were 1% high and 2% for 50 bond lengths, and 1% high and 13% for 53 coordination numbers. No formation energy or thermal conductivity was compared. Those cases had ε∞ from VASP's finite field at one k-point, so the index and κ with our DFT code's ε∞ haven't been compared with measurements.", "properties": {"density": {"bar": "met", "least_change_taken_as_resolved": "12%"}, "Young's modulus": {"bar": "missed, with an error in a change of 21% (23% among films), against a bar of 11% and 64% for predicting no change", "least_change_taken_as_resolved": "26%"}, "refractive index": {"bar": "missed, with an error in a change of 4.1% among films, against a bar of 3.5% and 19% for predicting no change", "least_change_taken_as_resolved": "7%"}, "dielectric constant κ": {"bar": "missed, with an error in a change of 37% (45% among films), against a bar of 15% and 90% for predicting no change", "least_change_taken_as_resolved": "57%"}, "mean bond length": {"bar": "missed, with an error in a change of 2.7% among films, against a bar of 2% and 22% for predicting no change", "least_change_taken_as_resolved": "4%"}, "mean coordination number": {"bar": "missed, with an error in a change of 13% (15% among films), against a bar of 10% and 69% for predicting no change", "least_change_taken_as_resolved": "17%"}}}, "atoms_in_the_cell": {"In": 16, "O": 64, "Sn": 20}, "density_g_per_cm3": 6.712, "youngs_modulus_gpa": 129.72, "mean_coordination": 5.778, "mean_bond_length_angstrom": 2.108, "formation_energy_ev_per_atom": -1.764, "static_dielectric_constant": 15.243, "refractive_index": 2.165, "bulk_modulus_gpa": 126.481, "shear_modulus_gpa": 48.801, "electronic_dielectric_constant": 4.412, "hse06_gap_between_levels_at_gamma_ev": 2.165, "failures": [], "structure_from_the_learned_potential": {"cubic_cell_side_angstrom": 10.908, "positions_angstrom": {"In": [[10.567, 1.042, 9.683], [3.238, 4.708, 2.351], [7.185, 0.939, 8.185], [7.286, 9.199, 2.524], [5.299, 8.962, 8.425], [9.003, 6.087, 0.941], [5.595, 7.403, 0.35], [6.429, 8.682, 5.624], [2.482, 1.318, 1.212], [3.171, 1.499, 8.273], [4.823, 3.575, 10.079], [10.01, 1.138, 1.992], [2.607, 6.708, 10.637], [9.972, 3.329, 7.154], [7.829, 0.913, 4.839], [4.525, 0.462, 3.834]], "O": [[7.352, 4.724, 5.009], [0.311, 8.885, 3.361], [10.605, 3.105, 2.844], [0.86, 2.19, 0.378], [1.73, 8.332, 8.082], [5.577, 0.922, 1.925], [6.781, 7.822, 9.469], [9.145, 7.974, 0.15], [3.199, 10.803, 5.323], [6.763, 9.89, 7.339], [7.122, 7.165, 1.808], [5.267, 1.484, 9.37], [4.986, 5.727, 9.989], [5.33, 7.572, 3.944], [8.638, 10.004, 5.347], [1.559, 5.953, 6.277], [0.93, 10.169, 6.116], [3.91, 8.277, 9.902], [8.013, 4.818, 2.386], [2.056, 4.984, 0.695], [5.363, 2.417, 4.163], [3.645, 10.312, 8.13], [4.563, 8.229, 6.625], [3.482, 0.019, 10.876], [6.601, 3.106, 0.326], [1.483, 0.368, 8.946], [6.354, 10.274, 4.137], [4.519, 5.049, 5.592], [3.299, 9.784, 2.814], [9.755, 8.219, 8.125], [9.27, 10.867, 8.144], [9.038, 10.112, 2.097], [10.874, 0.761, 4.108], [7.836, 5.319, 10.083], [0.843, 10.77, 1.731], [7.83, 7.441, 4.43], [9.708, 5.417, 7.409], [1.207, 5.791, 9.262], [2.876, 3.251, 9.409], [1.011, 3.073, 6.154], [9.067, 1.651, 0.192], [10.282, 10.067, 10.466], [0.129, 2.897, 8.809], [2.264, 8.287, 4.83], [10.47, 6.961, 2.127], [1.446, 8.421, 0.181], [2.162, 6.351, 3.244], [3.925, 6.878, 1.496], [7.148, 10.567, 9.914], [2.369, 3.892, 4.066], [7.129, 6.842, 6.956], [5.952, 4.119, 7.995], [8.374, 2.667, 8.534], [10.405, 7.618, 5.83], [10.06, 4.436, 0.113], [6.623, 1.735, 6.355], [10.024, 5.394, 4.537], [5.342, 4.762, 2.662], [5.801, 9.361, 1.051], [4.017, 2.974, 1.247], [7.914, 2.127, 3.053], [2.483, 1.341, 3.305], [9.193, 2.588, 5.41], [3.758, 2.725, 6.681]], "Sn": [[2.787, 9.226, 6.532], [2.314, 9.632, 9.722], [0.436, 6.976, 4.021], [3.502, 7.857, 3.241], [10.651, 8.965, 1.319], [6.006, 2.864, 2.259], [8.724, 6.298, 5.867], [8.672, 9.207, 9.574], [0.408, 6.768, 7.714], [8.442, 3.4, 10.39], [8.962, 3.781, 3.793], [6.621, 6.054, 3.457], [0.993, 2.461, 4.25], [5.636, 3.452, 6.028], [1.038, 3.931, 10.262], [10.034, 9.654, 6.643], [5.502, 0.186, 0.095], [1.549, 10.352, 3.912], [2.686, 4.364, 6.011], [6.597, 5.888, 8.647]]}}, "structure_relaxed_by_dft": {"cubic_cell_side_angstrom": 10.9, "positions_angstrom": {"In": [[10.553, 1.045, 9.681], [3.235, 4.703, 2.346], [7.171, 0.945, 8.178], [7.302, 9.18, 2.532], [5.292, 8.976, 8.423], [8.988, 6.082, 0.942], [5.591, 7.407, 0.349], [6.419, 8.673, 5.62], [2.48, 1.315, 1.211], [3.163, 1.5, 8.264], [4.811, 3.577, 10.072], [10.001, 1.142, 1.99], [2.62, 6.696, 10.618], [9.965, 3.32, 7.15], [7.83, 0.904, 4.834], [4.529, 0.46, 3.837]], "O": [[7.353, 4.723, 5.01], [0.34, 8.873, 3.348], [10.609, 3.105, 2.845], [0.854, 2.191, 0.383], [1.711, 8.332, 8.078], [5.581, 0.921, 1.924], [6.779, 7.828, 9.457], [9.13, 7.971, 0.155], [3.206, 10.797, 5.33], [6.739, 9.905, 7.315], [7.114, 7.15, 1.801], [5.257, 1.483, 9.37], [4.963, 5.734, 9.972], [5.321, 7.558, 3.95], [8.636, 9.979, 5.327], [1.556, 5.952, 6.283], [0.935, 10.161, 6.116], [3.904, 8.278, 9.895], [8.003, 4.802, 2.384], [2.057, 4.98, 0.693], [5.368, 2.416, 4.157], [3.635, 10.307, 8.122], [4.559, 8.212, 6.632], [3.48, 0.003, 10.874], [6.597, 3.128, 0.326], [1.481, 0.379, 8.956], [6.354, 10.263, 4.131], [4.52, 5.054, 5.59], [3.297, 9.775, 2.814], [9.736, 8.207, 8.114], [9.264, 10.868, 8.123], [9.043, 10.105, 2.095], [10.871, 0.759, 4.121], [7.832, 5.325, 10.056], [0.842, 10.767, 1.721], [7.829, 7.437, 4.415], [9.697, 5.412, 7.403], [1.191, 5.791, 9.265], [2.865, 3.257, 9.392], [1.009, 3.076, 6.153], [9.044, 1.647, 0.194], [10.291, 10.047, 10.441], [0.127, 2.898, 8.805], [2.276, 8.258, 4.842], [10.439, 6.958, 2.14], [1.446, 8.399, 0.188], [2.148, 6.342, 3.23], [3.929, 6.873, 1.498], [7.144, 10.553, 9.904], [2.378, 3.892, 4.068], [7.133, 6.851, 6.95], [5.95, 4.12, 7.986], [8.364, 2.667, 8.524], [10.391, 7.61, 5.817], [10.048, 4.43, 0.12], [6.629, 1.74, 6.345], [10.02, 5.381, 4.533], [5.336, 4.754, 2.664], [5.809, 9.354, 1.063], [4.017, 2.97, 1.241], [7.917, 2.12, 3.043], [2.492, 1.342, 3.308], [9.19, 2.576, 5.405], [3.757, 2.723, 6.676]], "Sn": [[2.788, 9.215, 6.529], [2.295, 9.624, 9.721], [0.429, 6.967, 4.017], [3.495, 7.848, 3.239], [10.647, 8.958, 1.317], [6.005, 2.864, 2.253], [8.715, 6.288, 5.856], [8.664, 9.192, 9.566], [0.399, 6.762, 7.713], [8.431, 3.402, 10.377], [8.961, 3.772, 3.79], [6.613, 6.045, 3.45], [1.003, 2.46, 4.25], [5.63, 3.449, 6.02], [1.034, 3.93, 10.259], [10.028, 9.648, 6.634], [5.498, 0.177, 0.1], [1.552, 10.349, 3.911], [2.687, 4.367, 6.013], [6.578, 5.896, 8.635]]}}, "run_times": ["melt and quench on the learned potential PET-MAD-S 1.6, 5 runs (97 to 100 atoms): 2,362 to 6,273 s each on 16 vCPUs (AMD EPYC, Intel Xeon).", "r²SCAN response to a field in our DFT code, 4 runs (97 to 100 atoms): 27 to 35 s each on one H100."]}